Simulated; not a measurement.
{"property": "hyperfine couplings of a paramagnetic defect, as ESR and ENDOR would see them", "host": "rutile SnO₂", "formula": "SnO2", "defect": "Ta on a site of Sn next to Zn on a site of Sn", "symbol": "Ta_Sn–Zn_Sn", "charge": 0, "spin_S": "1/2", "method": "Every coupling is calculated by DFT, and not measured, in the plane-wave PAW program VASP 6.6.1 (a patched build), with the tensors as in Szász, Hornos, Marsman and Gali (Phys. Rev. B 88, 075202). Each is under its method's name: the screened hybrid HSE06; DD-PBE0, an unscreened hybrid with a share of 1/ε∞ = 0.243 of exact exchange (with ε∞ from r²SCAN in our DFT code); the meta-GGA r²SCAN; or the GGA PBEsol. With less exact exchange a trapped carrier tends to spread further. The cell has 120 sites, on r²SCAN's lattice from our DFT code, with the Γ point alone, a cutoff of 400 eV and the PAW files O, Sn_d_GW, Ta_sv_GW and Zn_GW. The starting structure and the spin came from an earlier search over sites, shapes and spins, in r²SCAN and HSE06 in our DFT code. HSE06 relaxed it at that spin, aiming at forces under 0.05 eV/Å. Each method was then made self-consistent at that one structure and spin, from HSE06's orbitals. The contact term includes VASP's perturbative term for the core's polarisation at O, which VASP finds with a GGA's potential in every method. It leaves out the frozen core's polarisation at Sn, Ta and Zn. No quadrupole coupling is given for Ta, as the field gradient there depends too much on the PAW file or on spin–orbit coupling. The calculation is scalar-relativistic, with no spin–orbit coupling, and so has no g shift and no orbital term. It has no vibrations either. Nuclear spins, moments and abundances are from EasySpin's table, after Stone (IAEA INDC(NDS)-0658 and 0650). For Zn the quadrupole moment is from Stone's later table (INDC(NDS)-0833).", "lab_check": "For nuclei other than transition-metal guests' own, the method passed its check against 73 measured couplings of 45 centres: HSE06's median error in a coupling's size was 7%, with 65 within 30%. DD-PBE0's was 7%, r²SCAN's 10% and PBEsol's 19%. HSE06's median error in 16 measured quadrupole couplings' sizes was 8%, and 58 of 71 centres had the point group of their source's model. Signs weren't checked, and many of the measured values were read from abstracts or from others' tables. Another 8 measured centres have no finished calculation.", "known_error": "In tests in HSE06 on a few centres, the largest coupling of the atom with the most spin changed by up to 7% in a cell twice as large (5 centres, in SiC, AlN, Si₃N₄ and HfO₂), by up to 3% with a higher cutoff and finer grids (9 centres), and by under 1% when relaxed further (10). In the first two of those tests, weaker couplings changed by up to 11% and 6%. All of those were at the Γ point. For five more centres in smaller cells of InGaZnO₄, In₂O₃ and ZnO, three of them at a mean-value point, the higher cutoff and finer grids changed none by over 4%. In narrower gaps the spin reaches further, and the errors are larger: for Se⁺ in Si, in PBEsol, 512 sites on a mesh changed the nearest Si's coupling by about 20%, and a weaker one by over a factor of two. Each PAW file was tested on a few small radicals or free ions, against all-electron X2C in PySCF in the same functional, with the coupling's operator by our own code. Each isotope below has VASP's error in a for the worst test with s-like spin, and for the worst with pure p or d spin, whose a comes from polarisation alone, where there was such a test. Those errors are percentages of the all-electron HSE06 value, and a positive one lies on the side away from zero. With p or d spin, much of r²SCAN's and PBEsol's difference from HSE06 in a is this error in the core's treatment, so b and the atoms' spins compare the functionals more fairly. The field gradients weren't tested in that way. Quadrupole couplings of B, Zn, Ga, Ge and In may be somewhat off. Searching 61 defects again, with three times the random moves, found a lower state at 7 of their 183 stable charges (4%).", "definitions": "Couplings are for H = S·A·I, with the state's whole spin S, and include the sign of the isotope's magnetic moment. The isotropic part a is the contact term. The axial part b is half of the dipolar principal value of largest size, so an axial tensor has a + 2b along its axis and a − b across it. At g = 2, 28.0 MHz splits a line by 1 mT. Vzz is the electric field gradient's principal value of largest size, and η is |Vxx − Vyy|/|Vzz|. In the methods other than HSE06, b and Vzz are from the principal values whose axes lie nearest to HSE06's. An atom's spin is the net spin, in electrons, of all the space that is nearer to it than to any other atom, so a vacancy's is shared among its neighbours. The parts by angular momentum are those within its PAW sphere, which misses much of a diffuse orbital and can take in some of a neighbour's. Places are in Å from the defect's middle. They and the axes are in the Cartesian frame of the primitive cell below. A small v is a vacancy.", "notes": ["No a is given in r²SCAN for Ta. In the other methods it may be well off too, through the PAW file. "], "structure_in_HSE06": {"in_words": "One Ta lies on a 6-fold site of Sn, with 6 O at 1.86 to 2.09 Å. One Zn lies on a 6-fold site of Sn, with 6 O at 2.01 to 2.41 Å. Those two atoms are 3.11 Å apart.", "atoms_as_element_x_y_z_spin": ["Ta -0.09 0.09 -1.55 0.00", "Zn 0.09 -0.09 1.55 0.00", "O -1.04 1.04 -0.26 0.00", "O 0.87 -0.88 -0.22 0.00", "O 0.87 -0.87 3.22 0.00", "O 1.35 1.51 -1.66 0.00", "O -1.50 -1.35 -1.66 0.00", "O -1.53 -1.36 1.54 0.01", "O 1.35 1.54 1.54 0.01", "O -0.98 0.99 -3.19 0.00", "O 0.83 -0.83 -3.20 0.00", "O -1.02 1.02 3.19 0.92"]}, "spin_on_all_atoms_by_element": {"HSE06": {"O": 1.02, "Sn": -0.01, "Ta": 0.0, "Zn": 0.0}, "DD-PBE0": {"O": 1.02, "Sn": -0.01, "Ta": 0.0, "Zn": 0.0}, "r²SCAN": {"O": 1.02, "Sn": -0.02, "Ta": 0.0, "Zn": 0.0}, "PBEsol": {"O": 1.03, "Sn": -0.03, "Ta": 0.0, "Zn": 0.0}}, "isotopes": {"⁶⁷Zn": {"I": "5/2", "γ/2π_MHz/T": 2.669, "Q_barn": 0.122, "natural_abundance_percent": 4.1, "tests_on_radicals": {"with s-like spin": {"all_electron_a_in_HSE06_MHz": 577, "VASP's_error_percent": {"HSE06": -2, "r²SCAN": -1, "PBEsol": 0}}, "VASP's_error_in_b_in_HSE06_percent": 3}}, "¹⁸¹Ta": {"I": "7/2", "γ/2π_MHz/T": 5.163, "Q_barn": 3.17, "natural_abundance_percent": 99.988, "tests_on_radicals": {"with pure d spin": {"all_electron_a_in_HSE06_MHz": -978, "VASP's_error_percent": {"HSE06": 28, "r²SCAN": 41, "PBEsol": 19}}}}, "¹⁷O": {"I": "5/2", "γ/2π_MHz/T": -5.774, "Q_barn": -0.0256, "natural_abundance_percent": 0.038, "tests_on_radicals": {"with s-like spin": {"all_electron_a_in_HSE06_MHz": -275, "VASP's_error_percent": {"HSE06": 3, "r²SCAN": 15, "PBEsol": 6}}, "with pure p spin": {"all_electron_a_in_HSE06_MHz": -58.8, "VASP's_error_percent": {"HSE06": 5, "r²SCAN": 69, "PBEsol": 19}}, "VASP's_error_in_b_in_HSE06_percent": 2}}, "¹¹⁹Sn": {"I": "1/2", "γ/2π_MHz/T": -15.966, "natural_abundance_percent": 8.59, "tests_on_radicals": {"with s-like spin": {"all_electron_a_in_HSE06_MHz": -4108, "VASP's_error_percent": {"HSE06": -2, "r²SCAN": -3, "PBEsol": 4}}, "with pure p spin": {"all_electron_a_in_HSE06_MHz": -1134, "VASP's_error_percent": {"HSE06": -9, "r²SCAN": -22, "PBEsol": 8}}, "VASP's_error_in_b_in_HSE06_percent": 0}}}, "about_the_shells": "No symmetry was imposed on the runs. The approximate point group has those of the crystal's operations that keep the nearby atoms within 0.07 Å (0.2 Å in a flexible network, if its bonds match), and the main spins and their couplings within 15%, in HSE06 or on a mesh if one was run. Spins and tensors are averaged over it, since the supercell and its k-point often have less symmetry than the defect. Where they split like nuclei by more than that, the group found is too low. A shell is the nuclei of one element that lie about as far from the defect's middle and whose principal values match within about 5% of the largest, by symmetry or by chance. Its values are their mean, and its place, neighbours and axis are those of one of them. Only the defect's own atoms, those with the most spin and the most strongly coupled are given, and none that lies nearly as close to the defect's image in the next cell. The values are for one frozen structure, whose spin can be gathered on fewer atoms than ESR finds. A real centre that hops or tunnels between like distortions shows their average, and one on another of the host's sites may differ.", "approximate_point_group": "Cs", "shells": [{"nucleus": "⁶⁷Zn", "count": 1, "role": "the defect's own", "place_Å": "0.09 -0.09 1.55", "from_the_nearest_atom_with_the_most_spin_Å": 2.27, "neighbours": "5 O at 2.01 to 2.27 Å", "spin_on_each_atom": {"HSE06": -0.004, "DD-PBE0": -0.004, "r²SCAN": -0.004, "PBEsol": -0.004}, "spin_in_its_sphere_in_HSE06": {"s": -0.001, "p": -0.002}, "isotropic_a_MHz": {"HSE06": -5.05, "DD-PBE0": -5.01, "r²SCAN": -5.92, "PBEsol": -7.09}, "axial_b_MHz": {"HSE06": -0.18, "DD-PBE0": -0.19, "r²SCAN": -0.17, "PBEsol": -0.1}, "principal_values_in_HSE06_MHz": [-5.42, -5.04, -4.69], "quadrupole_coupling_eQVzz/h_MHz": {"HSE06": 15.4, "DD-PBE0": 15.4, "r²SCAN": 14.5, "PBEsol": 12.8}, "η_in_HSE06": 0.5}, {"nucleus": "¹⁸¹Ta", "count": 1, "role": "the defect's own", "place_Å": "-0.09 0.09 -1.55", "from_the_nearest_atom_with_the_most_spin_Å": 4.92, "neighbours": "6 O at 1.86 to 2.09 Å", "spin_on_each_atom": {"HSE06": 0.0, "DD-PBE0": 0.0, "r²SCAN": 0.0, "PBEsol": -0.001}, "isotropic_a_MHz": {"HSE06": 0.04, "DD-PBE0": 0.22, "PBEsol": -1.09}, "axial_b_MHz": {"HSE06": 0.08, "DD-PBE0": 0.08, "r²SCAN": 0.07, "PBEsol": 0.05}, "principal_values_in_HSE06_MHz": [0.19, -0.06, -0.02], "axis_of_b_in_HSE06": "-0.13 0.13 0.98"}, {"nucleus": "¹⁷O", "count": 1, "role": "the one with the most spin in HSE06", "place_Å": "-1.02 1.02 3.19", "neighbours": "2 Sn at 2.14 to 2.17 Å and 1 Zn at 2.27 Å", "spin_on_each_atom": {"HSE06": 0.921, "DD-PBE0": 0.919, "r²SCAN": 0.796, "PBEsol": 0.529}, "spin_in_its_sphere_in_HSE06": {"s": 0.013, "p": 0.726}, "isotropic_a_MHz": {"HSE06": -51.2, "DD-PBE0": -50.8, "r²SCAN": -94.4, "PBEsol": -19.8}, "core's_part_of_a_in_HSE06_MHz": 115, "axial_b_MHz": {"HSE06": -133, "DD-PBE0": -133, "r²SCAN": -117, "PBEsol": -75.2}, "principal_values_in_HSE06_MHz": [-318, 83.4, 81.2], "axis_of_b_in_HSE06": "0.71 0.71 0.00", "quadrupole_coupling_eQVzz/h_MHz": {"HSE06": -14.0, "DD-PBE0": -14.0, "r²SCAN": -11.4, "PBEsol": -4.82}, "η_in_HSE06": 0.37}, {"nucleus": "¹¹⁹Sn", "count": 1, "place_Å": "-2.53 2.54 3.14", "from_the_nearest_atom_with_the_most_spin_Å": 2.14, "neighbours": "6 O at 2.01 to 2.14 Å", "spin_on_each_atom": {"HSE06": -0.006, "DD-PBE0": -0.006, "r²SCAN": -0.007, "PBEsol": -0.006}, "spin_in_its_sphere_in_HSE06": {"s": -0.004, "p": -0.007, "d": -0.002, "f": 0.001}, "isotropic_a_MHz": {"HSE06": 141, "DD-PBE0": 140, "r²SCAN": 151, "PBEsol": 162}, "axial_b_MHz": {"HSE06": 5.5, "DD-PBE0": 5.42, "r²SCAN": 5.31, "PBEsol": 3.57}, "principal_values_in_HSE06_MHz": [152, 137, 134], "axis_of_b_in_HSE06": "-0.71 0.71 -0.04"}, {"nucleus": "¹¹⁹Sn", "count": 1, "place_Å": "0.00 0.00 4.79", "from_the_nearest_atom_with_the_most_spin_Å": 2.17, "neighbours": "6 O at 2.00 to 2.17 Å", "spin_on_each_atom": {"HSE06": -0.006, "DD-PBE0": -0.006, "r²SCAN": -0.007, "PBEsol": -0.006}, "spin_in_its_sphere_in_HSE06": {"s": -0.003, "p": -0.007, "d": -0.003, "f": 0.001}, "isotropic_a_MHz": {"HSE06": 116, "DD-PBE0": 116, "r²SCAN": 125, "PBEsol": 156}, "axial_b_MHz": {"HSE06": 6.25, "DD-PBE0": 6.18, "r²SCAN": 6.01, "PBEsol": 4.21}, "principal_values_in_HSE06_MHz": [129, 113, 107], "axis_of_b_in_HSE06": "0.57 -0.57 0.60"}, {"nucleus": "¹¹⁹Sn", "count": 1, "place_Å": "2.29 -2.30 3.16", "from_the_nearest_atom_with_the_most_spin_Å": 4.7, "neighbours": "6 O at 2.01 to 2.08 Å", "spin_on_each_atom": {"HSE06": 0.0, "DD-PBE0": 0.0, "r²SCAN": -0.001, "PBEsol": -0.001}, "isotropic_a_MHz": {"HSE06": 14.8, "DD-PBE0": 14.7, "r²SCAN": 23.3, "PBEsol": 32.7}, "axial_b_MHz": {"HSE06": 0.33, "DD-PBE0": 0.33, "r²SCAN": 0.41, "PBEsol": 0.39}, "principal_values_in_HSE06_MHz": [15.4, 14.5, 14.4], "axis_of_b_in_HSE06": "0.71 -0.71 0.00"}, {"nucleus": "¹¹⁹Sn", "count": 2, "place_Å": "2.27 2.45 -0.02", "from_the_nearest_atom_with_the_most_spin_Å": 4.82, "neighbours": "6 O at 2.03 to 2.09 Å", "spin_on_each_atom": {"HSE06": 0.0, "DD-PBE0": 0.0, "r²SCAN": 0.0, "PBEsol": -0.001}, "isotropic_a_MHz": {"HSE06": 13.0, "DD-PBE0": 13.0, "r²SCAN": 28.6, "PBEsol": 32.7}, "axial_b_MHz": {"HSE06": -0.85, "DD-PBE0": -0.86, "r²SCAN": -0.72, "PBEsol": -0.34}, "principal_values_in_HSE06_MHz": [13.9, 13.8, 11.3], "axis_of_b_in_HSE06": "-0.50 -0.49 0.71"}, {"nucleus": "¹¹⁹Sn", "count": 2, "place_Å": "-2.46 -2.30 6.34", "from_the_nearest_atom_with_the_most_spin_Å": 4.8, "neighbours": "6 O at 2.05 to 2.08 Å", "spin_on_each_atom": {"HSE06": 0.0, "DD-PBE0": 0.0, "r²SCAN": 0.0, "PBEsol": -0.001}, "isotropic_a_MHz": {"HSE06": 12.3, "DD-PBE0": 12.2, "r²SCAN": 21.7, "PBEsol": 23.2}, "axial_b_MHz": {"HSE06": -0.81, "DD-PBE0": -0.82, "r²SCAN": -0.62, "PBEsol": -0.23}, "principal_values_in_HSE06_MHz": [13.1, 13.1, 10.7], "axis_of_b_in_HSE06": "-0.47 -0.55 0.69"}], "agreement_between_methods": {"about": "Each is against HSE06. The overlap is 1 − Σ|s − s′|/Σ(|s| + |s′|) over all atoms, and is 1 where their spins are the same. The counts and the mean are over the shells above that have a principal value of 5 MHz or more in HSE06, and the mean is of the changes' sizes, in the principal value whose axis lies nearest to that of HSE06's largest. DD-PBE0 has nearly HSE06's share of exact exchange in this host, so their agreement is little test.", "DD-PBE0": {"overlap_of_the_atoms'_spins": 1.0, "shells_with_the_same_sign_of_a": "7 of 7", "same_strongest_shell": true, "mean_change_in_the_largest_principal_value_percent": 0}, "r²SCAN": {"overlap_of_the_atoms'_spins": 0.87, "shells_with_the_same_sign_of_a": "7 of 7", "same_strongest_shell": true, "mean_change_in_the_largest_principal_value_percent": 38}, "PBEsol": {"overlap_of_the_atoms'_spins": 0.62, "shells_with_the_same_sign_of_a": "7 of 7", "same_strongest_shell": true, "mean_change_in_the_largest_principal_value_percent": 65}}, "host_crystal": {"space_group": "P4_2/mnm", "primitive_cell_Å": ["0.0000 0.0000 3.2007", "4.7596 0.0000 0.0000", "0.0000 4.7596 0.0000"], "supercell_matrix": [[-2, 2, -1], [2, -1, -2], [-2, -2, 1]], "nearest_image_Å": 12.4}, "run_times": ["a rough start in PBEsol or PBEsol+U, an HSE06 relaxation, and the couplings in HSE06 and then in the three other methods, in VASP (120 atoms): 6,623 s on 16 vCPUs (AMD EPYC)."]}